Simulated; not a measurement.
{"formula": "Li3TaO4", "space_group": "C2/c", "property": "point defect", "of": {"defect": "interstitial Li"}, "method": {"name": "HSE06 supercell at one k-point, with the atoms held where r²SCAN left them after a search in PBEsol, and corrected for its size", "program": "VASP 6.6.1, with our DFT code for the band gap and the permittivities, and pydefect 0.10.1 for the correction", "known_error": "This sort of defect wasn't checked systematically, but donors' levels deeper than 0.1 eV were 0.3 eV from measured ones on average, and anion vacancies' 0.5 eV."}, "notes": ["Charges from +1 to −3 were calculated, in a supercell of 128 atoms whose images lie 9.3 Å apart. There, at one mean-value k-point, away from Γ, VASP relaxed twelve defect structures with PBEsol, and then, with r²SCAN, the best at each charge that the defect held. A relaxation stops, often at its first step in the second functional, once it is predicted to gain under 4 meV more in the first or 8 meV in the second, and that gain is counted. One that runs out of steps may have up to 50 meV left. The size correction (after Kumagai and Oba) uses a static permittivity of 14 to 21 by axis.", "Each charge's spin was chosen in PBEsol, at a k-point that splits degenerate levels, so a higher one may be the true one. Only its likeliest places were calculated, so a lower one may have been missed. Only the nearest neighbours are listed, so longer bonds may be left out.", "In such a compound of Ta, HSE06's gap may be too wide as well as too narrow, and the levels' depths err with it.", "The remaining notes are on the crystal's structure and ground state.", "In a wide-gap oxide of Ti, V, Nb, Ta, Mo or W, the gap in r²SCAN is typically 0 to 15% below the measured edge of absorption, by our tests."], "caution": "Some of these results are doubtful; see the notes after them.", "values": {"host_band_gap_eV": 6.21, "stable_charges": null, "transition_levels": null}, "structure": {"cell": {"a": 8.478, "b": 8.494, "c": 9.28, "beta": 117.06}, "sites": [["Li", "8f", 0.0413, 0.1023, 0.1251], ["Li", "8f", 0.1809, 0.3767, 0.3637], ["Li", "8f", 0.1869, 0.1186, 0.8862], ["Ta", "8f", 0.0796, 0.3583, 0.6248], ["O", "8f", 0.0578, 0.3904, 0.1126], ["O", "8f", 0.0606, 0.1372, 0.6179], ["O", "8f", 0.1657, 0.3762, 0.8625], ["O", "8f", 0.1956, 0.1249, 0.3678]], "relaxed_in": "r²SCAN", "starting_structure": "a measured one from the Crystallography Open Database"}, "ground_state": {"method": "r²SCAN", "program": "our DFT code", "energy_above_hull_meV_per_atom": 0, "magnetic_order": "none"}, "notes_on_the_results": {"notes": ["VASP then ran HSE06 on six of the defect's structures and on the perfect cell, with the atoms held. Those are the states that were stable in r²SCAN or might become so, and the hybrid hasn't tested any other charge. The valence-band top is the perfect cell's highest level, moved by r²SCAN's step from its k-point to the true top, and the gap of 6.2 eV is HSE06's by our DFT code. These values leave out spin–orbit coupling, which narrows the ground state's gap by 0.05 eV.", "The study in r²SCAN has these doubts. The closed shell at a charge of −1 came out unstable beside a stable open one, from whose structure it wasn't started. So a lower form or spin of it may have been missed, and its energy and levels aren't settled. A charge more negative than 0 would be unusual for this defect, and isn't counted. By this method an electron also traps itself in the perfect crystal, by 1.01 eV, so no more than the rest of its depth binds it to the defect. Whether a charge more negative than −1 is stable isn't known, since that turns on an energy that this method can't give. The hybrid ran only on its structures, so a level beside a charge of −1 and −2 isn't settled here either.", "As the Fermi level rises through the gap, the defect's charge seems to go from +1 to −2, then −3. (+1/−2) isn't settled, and came out 5.38 eV above the valence-band top and 0.84 eV below the conduction-band bottom. It takes more than one electron at once (negative U), and there the charge 0 lies 0.09 eV higher and −1 lies 0.28 eV higher. (−2/−3) isn't settled, and came out 5.80 eV above the valence-band top and 0.41 eV below the conduction-band bottom.", "Counting from the valence-band top, the study from r²SCAN's energies, in the same gap, has (+1/0) at 4.98 eV; (0/−2) unsettled at 5.59 eV; (−2/−3) at 5.81 eV. That study's energy at a charge of 0 isn't plain r²SCAN's, whose self-interaction tends to spread a carrier. The trapped electron's energy is taken from its orbital, as calculated in the same structure without that carrier. Not all of that study's levels are settled.", "At a charge of +1, it has 4 O at 1.86 to 1.88 Å and 4 Li at 2.17 Å. At a charge of −2, with one unpaired electron and 80% of the atoms' spin on two Ta, it has 4 O at 1.86 to 1.91 Å and 2 Li at 2.22 Å. At a charge of −3, with two unpaired electrons and 82% of the atoms' spin on three Ta, it has 4 O at 1.85 to 1.91 Å and 2 Li at 2.22 Å.", "With self-interaction taken out, the study in r²SCAN traps an electron 1.24 eV from the conduction-band bottom, at a charge of 0. Methods can differ by half an eV or more on such a carrier, even on one structure.", "At a charge of −2 or −3 the defect has more electrons than its kind usually holds. The extra electrons may be trapped on the host's atoms beside it, and no run shows whether they would be lower if trapped far away."]}, "run_times": {"this_property": ["Our DFT code, r²SCAN single point (32 atoms, 32 k-points): 11 s on 4 vCPUs (AMD EPYC).", "Our DFT code, HSE06 single point with band energies (32 atoms, 18 k-points, bands at 3 k-points): 64 s on 16 vCPUs (AMD EPYC).", "Our DFT code, r²SCAN single point with band energies (32 atoms, 72 k-points, bands at 4 k-points): 7 s on 16 vCPUs (AMD EPYC).", "Our DFT code, r²SCAN DFPT Γ-point phonons, permittivity and Born charges with their ground state (32 atoms, 32 k-points, further k-points of its own for the field's response): 52 s on 16 vCPUs (AMD EPYC).", "pydefect, finite-size charge corrections, 23 runs: 2 to 5 s each on 4 vCPUs, summing to 81 s.", "Its runs, timed or not, include those on the perfect crystal, and the semilocal search for the defect's structures."]}}